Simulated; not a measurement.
{"material": "MoTeS on SbI₃", "family": "stacked monolayers of unlike semiconductors", "design": {"first": "SbI3", "second": "MoTeS"}, "what": "The band offsets of one monolayer on another. The barrier for an electron is the second sheet's conduction edge less the first's, and for a hole the first's valence edge less the second's. Where a sheet's two faces are of different elements, the one named last faces the other sheet. A polar sheet's free structure may be given either way up. No sheet's stability was tested. Structures are Cartesian, in Å.", "method": "Each free sheet is relaxed in r²SCAN+rVV10 within its structure type, after a rough relaxation in PBEsol. Its band edges against the vacuum are HSE06's, with r²SCAN's shift by spin–orbit coupling. A slightly strained common cell, relaxed in r²SCAN+rVV10, adds the dipole that joining makes. It stands for a twisted or incommensurate stack, on which the spacing and binding depend. The sheets' mixing of states and screening of each other are left out, as are excitons, and an alloy is one ordered cell. All is in VASP, without spin polarisation.", "check_against_measurements": {"summary": "No barrier for electrons was scored against a measurement in this family. Five between dichalcogenides of Mo, W or Pt were missed by 0.07 eV on average (Baranowski 2017, Li 2021, Catanzaro 2023, Zhao 2024, Zhang 2025). The one that was found for another sheet, from MoS₂ into BN, is converted from two measurements for holes that disagree (Xing 2020, Huberich 2026), and the calculation is 1.3 eV under their mean. The barrier for holes failed its check, mostly through doubtful measurements that it missed by up to 2.8 eV, as from WSe₂ into SnS₂ (Zribi 2019). It was 0.4 to 0.5 eV too small into BN from three dichalcogenides (Ulstrup 2019, Sushko 2020, Magorrian 2022), and 0.4 too large from MoSe₂ into PbI₂ (Xiao 2020). From WS₂ into GaS it is 0.97 eV, against 0.58 for stoichiometric GaS and 0.92 for a sulphur-poor film (Lu 2021). The least change below is a guess from those misses. No binding energy was checked.", "properties": {"barrier for electrons": {"bar": "unchecked", "least_change_taken_as_resolved": "0.6 eV"}}, "failed": {"barrier for holes": "an error in a change of 1.12 eV, against a bar of 0.35 and 1.07 for predicting no change, mostly through three doubtful measurements among nine"}}, "caution": "Some of these results are doubtful; see the notes after them.", "first": {"name": "SbI3", "formula": "SbI3", "structure_type": "a honeycomb of octahedra, like BiI₃", "edges_against_the_facing_vacuum_eV": {"r2SCAN": {"valence": -6.303, "conduction": -3.848}, "HSE06": {"valence": -6.57, "conduction": -3.783}, "HSE06_with_spin_orbit_shift": {"valence": -6.431, "conduction": -4.015}}, "edges_in_this_cell's_zone": ["0.33 Å⁻¹ from Γ", "Γ"], "gap_eV": 2.416, "least_direct_gap_eV": 2.592, "vacuum_rise_from_far_to_facing_side_eV": 0.0, "before_relaxing": {"symbols": ["I", "I", "I", "Sb", "I", "I", "Sb", "I"], "cell": [[7.034205, 0.0, 0.0], [-3.517102, 6.0918, 0.0], [0.0, 0.0, 17.204883]], "positions": [[1.172367, 2.0306, 7.0], [2.344735, 0.0, 10.204883], [4.68947, -0.0, 7.0], [0.0, 4.0612, 8.602441], [2.344735, 4.0612, 10.204883], [-2.344735, 4.0612, 7.0], [3.517102, 2.0306, 8.602441], [-1.172367, 2.0306, 10.204883]]}, "relaxed": {"symbols": ["I", "I", "I", "Sb", "I", "I", "Sb", "I"], "cell": [[7.439989, 0.0, 0.0], [-3.719994, 6.443219, 0.0], [0.0, 0.0, 17.555142]], "positions": [[1.267696, 2.195714, 7.0], [2.535392, 0.0, 10.555142], [4.904597, 0.0, 7.0], [0.0, 4.295479, 8.777571], [2.452298, 4.247505, 10.555142], [-2.452298, 4.247505, 7.0], [3.719994, 2.14774, 8.777571], [-1.267696, 2.195714, 10.555142]]}}, "second": {"name": "MoTeS", "formula": "MoTeS", "structure_type": "trigonal prisms, like MoS₂", "edges_against_the_facing_vacuum_eV": {"r2SCAN": {"valence": -6.036, "conduction": -4.918}, "HSE06": {"valence": -6.316, "conduction": -4.807}, "HSE06_with_spin_orbit_shift": {"valence": -6.302, "conduction": -4.812}}, "edges_in_this_cell's_zone": ["0.06 Å⁻¹ from Γ", "K"], "gap_eV": 1.49, "least_direct_gap_eV": 1.747, "vacuum_rise_from_far_to_facing_side_eV": 1.564, "before_relaxing": {"symbols": ["S", "Mo", "Te"], "cell": [[3.1571, 0.0, 0.0], [-1.57855, 2.734129, 0.0], [0.0, 0.0, 17.622371]], "positions": [[-0.0, 1.822753, 7.0], [0.0, 0.0, 8.576602], [-0.0, 1.822753, 10.622371]]}, "relaxed": {"symbols": ["S", "Mo", "Te"], "cell": [[3.353592, 0.0, 0.0], [-1.676796, 2.904296, 0.0], [0.0, 0.0, 17.358721]], "positions": [[-0.0, 1.936197, 7.0], [-0.0, 0.0, 8.468787], [-0.0, 1.936197, 10.358721]]}}, "alignment": "type I, with both carriers lowest in MoTeS", "barriers_from_first_into_second_eV": {"electron": -0.689, "hole": -0.237}, "stack": {"principal_strains": [[-0.0088, -0.0088], [0.009, 0.009]], "spacing_A": 3.528, "rigid_binding_meV_per_A2": 12.93, "rise_of_second_sheet_by_the_dipole_eV": 0.108, "before_relaxing": {"symbols": ["I", "I", "I", "Sb", "I", "I", "Sb", "I", "I", "I", "I", "Sb", "I", "I", "Sb", "I", "I", "I", "I", "Sb", "I", "I", "Sb", "I", "I", "I", "I", "Sb", "I", "I", "Sb", "I", "S", "Mo", "Te", "S", "Mo", "Te", "S", "Mo", "Te", "S", "Mo", "Te", "S", "Mo", "Te", "S", "Mo", "Te", "S", "Mo", "Te", "S", "Mo", "Te", "S", "Mo", "Te", "S", "Mo", "Te", "S", "Mo", "Te", "S", "Mo", "Te", "S", "Mo", "Te", "S", "Mo", "Te", "S", "Mo", "Te", "S", "Mo", "Te", "S", "Mo", "Te", "S", "Mo", "Te", "S", "Mo", "Te"], "cell": [[14.749555, 0.0, 0.0], [-7.374777, 12.773489, 0.0], [0.0, 0.0, 24.450863]], "positions": [[1.256585, 2.176469, 7.0], [2.513169, 0.0, 10.555142], [4.861608, 0.0, 7.0], [-0.0, 4.257829, 8.777571], [2.430804, 4.210276, 10.555142], [-2.430804, 4.210276, 7.0], [3.687388, 2.128915, 8.777571], [-1.256585, 2.176469, 10.555142], [-2.430804, 8.563213, 7.0], [-1.174219, 6.386745, 10.555142], [1.17422, 6.386745, 7.0], [-3.687388, 10.644574, 8.777571], [-1.256585, 10.59702, 10.555142], [-6.118192, 10.59702, 7.0], [-0.0, 8.51566, 8.777571], [-4.943973, 8.563213, 10.555142], [8.631362, 2.176469, 7.0], [9.887947, 0.0, 10.555142], [12.236386, 0.0, 7.0], [7.374778, 4.257829, 8.777571], [9.805581, 4.210276, 10.555142], [4.943974, 4.210276, 7.0], [11.062166, 2.128915, 8.777571], [6.118193, 2.176469, 10.555142], [4.943974, 8.563213, 7.0], [6.200559, 6.386745, 10.555142], [8.548997, 6.386745, 7.0], [3.687389, 10.644574, 8.777571], [6.118193, 10.59702, 10.555142], [1.256585, 10.59702, 7.0], [7.374777, 8.51566, 8.777571], [2.430804, 8.563213, 10.555142], [11.178094, 0.618193, 14.092142], [12.342532, 2.186867, 15.560929], [11.178094, 0.618193, 17.450863], [8.849217, 5.996504, 14.092142], [10.013655, 7.565178, 15.560929], [8.849217, 5.996504, 17.450863], [8.46107, 2.63506, 14.092142], [9.625509, 4.203733, 15.560929], [8.46107, 2.63506, 17.450863], [0.698147, 12.047104, 14.092142], [9.237362, 0.842289, 15.560929], [0.698147, 12.047104, 17.450863], [6.132194, 8.013371, 14.092142], [7.296632, 9.582045, 15.560929], [6.132194, 8.013371, 17.450863], [5.744047, 4.651926, 14.092142], [6.908486, 6.2206, 15.560929], [5.744047, 4.651926, 17.450863], [5.355901, 1.290482, 14.092142], [6.520339, 2.859156, 15.560929], [5.355901, 1.290482, 17.450863], [3.41517, 10.030237, 14.092142], [4.579609, 11.598911, 15.560929], [3.41517, 10.030237, 17.450863], [3.027024, 6.668793, 14.092142], [4.191462, 8.237467, 15.560929], [3.027024, 6.668793, 17.450863], [2.638878, 3.307348, 14.092142], [3.803316, 4.876022, 15.560929], [2.638878, 3.307348, 17.450863], [-5.124046, 12.719393, 14.092142], [3.41517, 1.514578, 15.560929], [-5.124046, 12.719393, 17.450863], [0.310001, 8.68566, 14.092142], [1.474439, 10.254334, 15.560929], [0.310001, 8.68566, 17.450863], [-0.078146, 5.324215, 14.092142], [1.086293, 6.892889, 15.560929], [-0.078146, 5.324215, 17.450863], [-0.466292, 1.962771, 14.092142], [0.698146, 3.531445, 15.560929], [-0.466292, 1.962771, 17.450863], [6.52034, 11.374815, 14.092142], [0.31, 0.17, 15.560929], [6.52034, 11.374815, 17.450863], [-2.407022, 10.702526, 14.092142], [-1.242584, 12.2712, 15.560929], [-2.407022, 10.702526, 17.450863], [-2.795169, 7.341082, 14.092142], [-1.63073, 8.909756, 15.560929], [-2.795169, 7.341082, 17.450863], [11.56624, 3.979637, 14.092142], [-2.018877, 5.548311, 15.560929], [11.56624, 3.979637, 17.450863], [9.237363, 9.357949, 14.092142], [-4.347754, 10.926622, 15.560929], [9.237363, 9.357949, 17.450863]]}, "relaxed": {"symbols": ["I", "I", "I", "Sb", "I", "I", "Sb", "I", "I", "I", "I", "Sb", "I", "I", "Sb", "I", "I", "I", "I", "Sb", "I", "I", "Sb", "I", "I", "I", "I", "Sb", "I", "I", "Sb", "I", "S", "Mo", "Te", "S", "Mo", "Te", "S", "Mo", "Te", "S", "Mo", "Te", "S", "Mo", "Te", "S", "Mo", "Te", "S", "Mo", "Te", "S", "Mo", "Te", "S", "Mo", "Te", "S", "Mo", "Te", "S", "Mo", "Te", "S", "Mo", "Te", "S", "Mo", "Te", "S", "Mo", "Te", "S", "Mo", "Te", "S", "Mo", "Te", "S", "Mo", "Te", "S", "Mo", "Te", "S", "Mo", "Te"], "cell": [[14.749555, 0.0, 0.0], [-7.374777, 12.773489, 0.0], [0.0, 0.0, 24.468188]], "positions": [[1.250469, 2.162748, 7.003262], [2.507432, 0.001374, 10.573088], [4.877704, 0.001837, 7.002583], [-0.00015, 4.265721, 8.795789], [2.431162, 4.234346, 10.57757], [12.309095, 4.223263, 7.001698], [3.688939, 2.130649, 8.790015], [13.48576, 2.167303, 10.586391], [-2.437514, 8.549799, 7.000603], [-1.190201, 6.391434, 10.59286], [1.189431, 6.383563, 7.001082], [-3.687258, 10.640772, 8.791562], [-1.237438, 10.604141, 10.587702], [-6.123599, 10.611511, 7.003071], [0.000848, 8.518999, 8.802017], [-4.928539, 8.541181, 10.574897], [8.620569, 2.163636, 7.000501], [9.867701, -0.005109, 10.588695], [12.251417, -0.000631, 7.003288], [7.376685, 4.254578, 8.801715], [9.810775, 4.221889, 10.598679], [4.936165, 4.224604, 7.001055], [11.062427, 2.13088, 8.800439], [6.131859, 2.175427, 10.592834], [4.936666, 8.549251, 7.002625], [6.191601, 6.385511, 10.598712], [8.565095, 6.388899, 7.0], [3.685585, 10.643647, 8.799911], [6.11925, 10.598872, 10.589025], [1.248363, 10.609058, 7.001214], [7.372216, 8.508623, 8.796817], [2.435003, 8.551003, 10.598774], [11.184694, 0.622892, 14.117373], [12.344724, 2.188566, 15.577715], [11.176453, 0.619487, 17.453689], [8.848536, 5.998814, 14.105828], [10.012263, 7.565566, 15.574022], [8.848423, 5.994753, 17.448174], [8.458761, 2.632674, 14.107208], [9.625022, 4.20324, 15.567717], [8.461611, 2.635287, 17.448061], [0.695456, 12.047234, 14.106937], [9.237774, 0.84246, 15.570412], [0.700258, 12.046225, 17.449545], [6.132769, 8.018909, 14.112502], [7.294405, 9.58368, 15.581667], [6.129507, 8.010373, 17.451941], [5.741298, 4.64981, 14.109586], [6.908045, 6.221047, 15.56918], [5.745686, 4.652288, 17.450101], [5.349827, 1.284121, 14.11888], [6.519175, 2.857754, 15.57156], [5.360515, 1.29057, 17.456465], [3.41855, 10.036241, 14.110255], [4.579745, 11.60139, 15.577642], [3.413157, 10.029157, 17.450433], [3.028303, 6.666795, 14.106933], [4.191134, 8.239156, 15.570269], [3.026426, 6.670264, 17.449496], [2.642224, 3.297669, 14.12908], [3.804186, 4.875392, 15.575194], [2.640748, 3.309924, 17.460379], [-5.129311, 12.717131, 14.139594], [3.416035, 1.511727, 15.587723], [-5.122591, 12.718963, 17.468188], [0.307779, 8.685777, 14.106556], [1.474434, 10.254423, 15.568087], [0.310721, 8.685954, 17.448476], [-0.073184, 5.317423, 14.115454], [1.086675, 6.892817, 15.569596], [-0.078535, 5.327226, 17.453078], [-0.457233, 1.957849, 14.130342], [0.701067, 3.530294, 15.582941], [-0.468348, 1.966167, 17.462552], [6.524595, 11.383539, 14.127638], [0.310354, 0.170247, 15.593611], [6.516738, 11.372674, 17.46193], [-2.416765, 10.704374, 14.12278], [-1.24362, 12.269504, 15.576899], [-2.40356, 10.700026, 17.457651], [-2.797473, 7.342886, 14.10836], [-1.631623, 8.909561, 15.571987], [-2.79506, 7.340433, 17.449906], [11.570292, 3.979382, 14.109795], [-2.017425, 5.548294, 15.571184], [11.564435, 3.981625, 17.450125], [9.233145, 9.365274, 14.129395], [-4.349494, 10.926054, 15.588978], [9.23579, 9.354243, 17.459933]]}}, "notes_on_the_results": {"warnings": ["One barrier is too near zero for this method to settle the type of alignment."]}, "run_times": ["r²SCAN+rVV10 relaxation of a free sheet in VASP, on 5×5 k-points (8 atoms): 1,264 s on 16 vCPUs (Intel Xeon).", "r²SCAN and HSE06 bands of a free sheet in VASP, on 6×6 k-points (8 atoms): 118 s on 60 vCPUs (AMD EPYC).", "r²SCAN bands of a free sheet with spin–orbit coupling in VASP, on 6×6 k-points (8 atoms): 300 s on 60 vCPUs (Intel Xeon).", "r²SCAN+rVV10 relaxation of a free sheet in VASP, on 10×10 k-points (3 atoms): 472 s on 16 vCPUs (Intel Xeon).", "r²SCAN and HSE06 bands of a free sheet in VASP, on 18×18 k-points (3 atoms): 262 s on 16 vCPUs (Intel Xeon).", "r²SCAN bands of a free sheet with spin–orbit coupling in VASP, on 36×36 k-points (3 atoms): 470 s on 16 vCPUs (Intel Xeon).", "r²SCAN+rVV10 search for the stack's spacing in VASP, on 2×2 k-points (89 atoms): 1,436 s on 60 vCPUs (Intel Xeon).", "r²SCAN+rVV10 relaxation of the stack in VASP, on 2×2 k-points (89 atoms): 3,750 s on 60 vCPUs (AMD EPYC).", "r²SCAN+rVV10 energy and dipole of the stack in VASP, on 2×2 k-points (89 atoms): 1,138 s on 60 vCPUs (Intel Xeon).", "r²SCAN+rVV10 energy and dipole of the stack's lower sheet in VASP, on 2×2 k-points (32 atoms): 520 s on 60 vCPUs (AMD EPYC).", "r²SCAN+rVV10 energy and dipole of the stack's upper sheet in VASP, on 2×2 k-points (57 atoms): 1,210 s on 60 vCPUs (AMD EPYC)."]}